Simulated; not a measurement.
{"formula": "Nb2V4Zn3C3", "space_group": "C2/c", "property": "Bader charges", "method": {"name": "r²SCAN, with Bader's analysis of the density", "program": "our DFT code", "known_error": "In our tests on over 100 crystals, our DFT code's and VASP's mean charges of an element differed by 0.01 e in the median, and by about 0.3 e at most, in perchlorates, where our DFT code's match a calculation with all the electrons."}, "notes": ["A Bader charge is not an oxidation state: in a salt it's usually smaller, and in an alloy it also counts how the atoms share the space.", "Our own script averages the atoms' charges, and gives any maximum of the density on a bond between two like atoms of a non-metal or metalloid to those atoms.", "Electrons between the atoms, as in an electride, count as an atom's unless the density has a maximum there."], "structure": {"cell": {"a": 8.884, "b": 5.12, "c": 13.299, "beta": 102.9}, "sites": [["Nb", "8f", 0.0433, 0.0807, 0.8903], ["V", "8f", 0.1095, 0.4081, 0.0786], ["V", "8f", 0.2273, 0.4205, 0.4216], ["Zn", "4e", 0, 0.4404, 0.25], ["Zn", "8f", 0.2381, 0.1529, 0.2518], ["C", "4c", 0.25, 0.25, 0], ["C", "8f", 0.0838, 0.2514, 0.5002]], "relaxed_in": "r²SCAN", "starting_structure": "a calculated one from the Open Quantum Materials Database"}, "values": {"mean_charges_e": {"Nb": 1.26, "V": 1.17, "Zn": -0.59, "C": -1.81}, "mean_basin_volumes_Å3": {"Nb": 14.9, "V": 9.5, "Zn": 16.0, "C": 10.6}}, "ground_state": {"method": "r²SCAN", "program": "our DFT code", "energy_above_hull_meV_per_atom": 0, "magnetic_order": "none"}, "run_times": {"this_property": ["Our DFT code, r²SCAN single point with Bader charges (24 atoms, 300 k-points): 46 s on 16 vCPUs (AMD EPYC)."]}}